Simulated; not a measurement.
{"formula": "C18H14Cl4CuN4O10", "space_group": "P-1", "property": "electric field gradients and quadrupole couplings", "method": {"name": "r²SCAN+rVV10", "program": "dft", "known_error": "In our tests on 74 crystals, none a known magnet or with a U, 83 quadrupole couplings lay typically 10% from the measured ones, but small ones can be far off, and in four salts with nearly degenerate d orbitals Fe's Mössbauer splittings were mostly 1.6 to 3 times too large."}, "notes": ["The gradients are for atoms at rest. Vzz is the tensor's principal value of largest size. A coupling is the size of eQVzz/h, for the isotope's tabulated quadrupole moment Q (Stone, IAEA, INDC(NDS)-0833, 2021). A site's number counts its element's sites in the structure's order.", "The gradients are those of the magnetic state, whose order, uneven filling of the orbitals or slight distortion can give a site a gradient or an asymmetry that the structure's symmetry forbids. Where it makes a site's atoms differ, the largest is given. An NQR line leaves out the hyperfine field of that order, which would split it.", "Our tests had no ²H, and no ¹⁴N in a molecule. Where water or a CH₃, NH₃ or NH₄ group turns, a measured coupling is an average, and can be far smaller.", "The remaining notes are on the crystal's structure and ground state.", "r²SCAN binds monovalent Cu in oxides too weakly against divalent Cu and the metal, by about 0.1 eV for each Cu atom in our test against measurement. So it makes Cu₂O unstable against CuO and Cu, though the real one is stable. r²SCAN binds monovalent Cu in halides too weakly against divalent Cu and the metal, by 0.3 to 0.5 eV for each Cu atom in our tests against measurement. So it makes the real CuCl, CuBr and CuI unstable, and halides with less Cu too stable.", "Without a U, the gap in r²SCAN+rVV10 of a compound with moments on an open d shell can be several times too narrow.", "r²SCAN+rVV10 can choose the wrong magnetic order, or give one to a crystal that really has none."], "caution": "Some of these results are doubtful; see the notes after them.", "values": {"sites": {"Cu": {"Vzz_1e21_V_per_m2": -18.9, "asymmetry": 0.53, "Vzz_axis": "at 90° to its shortest bond (to O)", "isotope": "63Cu", "quadrupole_coupling_size_MHz": 101, "highest_NQR_line_MHz": 52.6}, "C1": {"Vzz_1e21_V_per_m2": -2.0, "asymmetry": 0.06}, "C2": {"Vzz_1e21_V_per_m2": 2.93, "asymmetry": 0.87}, "C3": {"Vzz_1e21_V_per_m2": 3.09, "asymmetry": 0.8}, "C4": {"Vzz_1e21_V_per_m2": 4.06, "asymmetry": 0.05}, "C5": {"Vzz_1e21_V_per_m2": -2.84, "asymmetry": 0.25}, "C6": {"Vzz_1e21_V_per_m2": 3.91, "asymmetry": 0.04}, "C7": {"Vzz_1e21_V_per_m2": 3.69, "asymmetry": 0.24}, "C8": {"Vzz_1e21_V_per_m2": -2.77, "asymmetry": 0.3}, "C9": {"Vzz_1e21_V_per_m2": 3.66, "asymmetry": 0.29}, "O1": {"Vzz_1e21_V_per_m2": 10.7, "asymmetry": 0.83, "isotope": "17O", "quadrupole_coupling_size_MHz": 6.6, "highest_NQR_line_MHz": 1.79}, "O2": {"Vzz_1e21_V_per_m2": -10.4, "asymmetry": 0.98, "isotope": "17O", "quadrupole_coupling_size_MHz": 6.46, "highest_NQR_line_MHz": 1.71}, "O3": {"Vzz_1e21_V_per_m2": -12.0, "asymmetry": 0.81, "isotope": "17O", "quadrupole_coupling_size_MHz": 7.4, "highest_NQR_line_MHz": 2.02}, "O4": {"Vzz_1e21_V_per_m2": -15.8, "asymmetry": 0.06, "isotope": "17O", "quadrupole_coupling_size_MHz": 9.78, "highest_NQR_line_MHz": 2.93}, "O5": {"Vzz_1e21_V_per_m2": -15.5, "asymmetry": 0.1, "isotope": "17O", "quadrupole_coupling_size_MHz": 9.59, "highest_NQR_line_MHz": 2.87}, "N1": {"Vzz_1e21_V_per_m2": -3.2, "asymmetry": 0.83, "isotope": "14N", "quadrupole_coupling_size_MHz": 1.58, "highest_NQR_line_MHz": 1.51}, "N2": {"Vzz_1e21_V_per_m2": 2.97, "asymmetry": 0.76, "isotope": "14N", "quadrupole_coupling_size_MHz": 1.47, "highest_NQR_line_MHz": 1.38}, "H1": {"Vzz_1e21_V_per_m2": 2.86, "asymmetry": 0.1, "isotope": "2H", "quadrupole_coupling_size_MHz": 0.198, "highest_NQR_line_MHz": 0.153}, "H2": {"Vzz_1e21_V_per_m2": 2.76, "asymmetry": 0.13, "isotope": "2H", "quadrupole_coupling_size_MHz": 0.191, "highest_NQR_line_MHz": 0.149}, "H3": {"Vzz_1e21_V_per_m2": 2.33, "asymmetry": 0.17, "isotope": "2H", "quadrupole_coupling_size_MHz": 0.161, "highest_NQR_line_MHz": 0.128}, "H4": {"Vzz_1e21_V_per_m2": 3.37, "asymmetry": 0.11, "isotope": "2H", "quadrupole_coupling_size_MHz": 0.233, "highest_NQR_line_MHz": 0.181}, "H5": {"Vzz_1e21_V_per_m2": 2.88, "asymmetry": 0.09, "isotope": "2H", "quadrupole_coupling_size_MHz": 0.199, "highest_NQR_line_MHz": 0.154}, "H6": {"Vzz_1e21_V_per_m2": 3.24, "asymmetry": 0.11, "isotope": "2H", "quadrupole_coupling_size_MHz": 0.224, "highest_NQR_line_MHz": 0.174}, "H7": {"Vzz_1e21_V_per_m2": 2.85, "asymmetry": 0.08, "isotope": "2H", "quadrupole_coupling_size_MHz": 0.197, "highest_NQR_line_MHz": 0.152}, "Cl1": {"Vzz_1e21_V_per_m2": 35.0, "asymmetry": 0.07, "isotope": "35Cl", "quadrupole_coupling_size_MHz": 69.1, "highest_NQR_line_MHz": 34.6}, "Cl2": {"Vzz_1e21_V_per_m2": 35.2, "asymmetry": 0.13, "isotope": "35Cl", "quadrupole_coupling_size_MHz": 69.5, "highest_NQR_line_MHz": 34.9}}}, "structure": {"cell": {"a": 8.08, "b": 8.521, "c": 9.115, "alpha": 68.8, "beta": 69.87, "gamma": 69.06}, "sites": [["Cu", "1a", 0, 0, 0], ["C", "2i", 0.1046, 0.1683, 0.4707], ["C", "2i", 0.154, 0.6654, 0.9683], ["C", "2i", 0.1914, 0.6694, 0.1178], ["C", "2i", 0.2241, 0.5129, 0.9206], ["C", "2i", 0.2726, 0.9609, 0.3485], ["C", "2i", 0.2986, 0.5218, 0.2034], ["C", "2i", 0.3383, 0.3609, 0.0026], ["C", "2i", 0.3325, 0.9286, 0.4818], ["C", "2i", 0.3835, 0.3688, 0.1506], ["O", "2i", 0.0532, 0.8078, 0.8982], ["O", "2i", 0.1193, 0.8127, 0.1568], ["O", "2i", 0.2803, 0.056, 0.8374], ["O", "2i", 0.4039, 0.2204, 0.9669], ["O", "2i", 0.4915, 0.2399, 0.2168], ["N", "2i", 0.1305, 0.1098, 0.345], ["N", "2i", 0.2261, 0.0599, 0.5549], ["H", "2i", -0.0002, 0.28, 0.5022], ["H", "2i", 0.0533, 0.1635, 0.2607], ["H", "2i", 0.24, 0.0731, 0.659], ["H", "2i", 0.3167, 0.1342, 0.8703], ["H", "2i", 0.3176, 0.8926, 0.257], ["H", "2i", 0.3803, 0.9475, 0.8439], ["H", "2i", 0.4383, 0.8252, 0.5325], ["Cl", "2i", 0.177, 0.5057, 0.7524], ["Cl", "2i", 0.3355, 0.524, 0.3783]], "relaxed_in": "r²SCAN+rVV10", "starting_structure": "a measured one from the Crystallography Open Database"}, "ground_state": {"method": "r²SCAN+rVV10", "program": "dft", "energy_above_hull_meV_per_atom": 272, "magnetic_order": "ferromagnetic", "kind_of_order_is_decided_in_this_method": false}, "notes_on_the_results": {"notes": ["By Löwdin's projections, Cu's d orbitals hold 9.24 electrons, and dxy + dx²−y² − (dxz + dyz)/2 − dz² is −0.64, with z along the axis of Vzz. These counts move charge from anions to cations, so they compare only between sites with like neighbours, and to about 0.03 electron. A positive imbalance makes Vzz more positive, but uneven p orbitals, which aren't counted, often outweigh it.", "Where the asymmetry is near 1, Vzz's sign and axis say little.", "The remaining notes are on the crystal's structure and ground state.", "Its volume ends 6% smaller than in the measured structure from which it began. The calculation leaves out thermal and zero-point expansion.", "The magnetic order is undecided, since the lowest states are too close to rank with confidence. The spins lie 8.1 Å or more apart and hardly couple, so they would be paramagnetic at all but the lowest temperatures."]}, "run_times": {"this_property": ["r²SCAN+rVV10 single point with electric field gradients (51 atoms, 80 k-points, spin-polarised): 2.0 min on 16 vCPUs (Intel Xeon).", "r²SCAN+rVV10 single point (51 atoms, 80 k-points, spin-polarised): 4.0 min on 16 vCPUs (Intel Xeon).", "Together these used 98 vCPU-minutes."]}}